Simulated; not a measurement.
{"formula": "SrCa2VF8", "space_group": "P2/m", "property": "Bader charges", "method": {"name": "r²SCAN+U (U = 1 eV on V), with Bader's analysis of the density", "program": "our DFT code", "known_error": "In our tests on over 100 crystals, our DFT code's and VASP's mean charges of an element differed by 0.01 e in the median, and by about 0.3 e at most, in perchlorates, where our DFT code's match a calculation with all the electrons."}, "notes": ["A Bader charge is not an oxidation state: in a salt it's usually smaller, and in an alloy it also counts how the atoms share the space.", "Our own script averages the atoms' charges, and gives any maximum of the density on a bond between two like atoms of a non-metal or metalloid to those atoms.", "The remaining notes are on the crystal's structure and ground state.", "In our tests on five chlorides and bromides, the gap in r²SCAN with a U was up to 1.5 eV too narrow. We have tested no fluoride, whose gap may be several eV too narrow.", "r²SCAN+U can choose the wrong magnetic order, or give one to a crystal that really has none."], "caution": "The crystal's structure or ground state is in some doubt; see the notes after the results.", "structure": {"cell": {"a": 4.028, "b": 7.521, "c": 5.43, "beta": 93.95}, "sites": [["Sr", "1a", 0, 0, 0], ["Ca", "2l", 0.5, 0.2627, 0.5], ["V", "1b", 0, 0.5, 0], ["F", "2m", 0.4947, 0, 0.7372], ["F", "2n", 0.4384, 0.5, 0.2399], ["F", "4o", 0.0368, 0.2738, 0.7506]], "relaxed_in": "r²SCAN+U (U = 1 eV on V)", "starting_structure": "a calculated one from the Alexandria database"}, "values": {"mean_charges_e": {"Sr": 1.71, "Ca": 1.7, "V": 1.64, "F": -0.84}, "mean_basin_volumes_Å3": {"Sr": 15.8, "Ca": 11.5, "V": 10.9, "F": 14.3}}, "ground_state": {"method": "r²SCAN+U", "program": "our DFT code", "energy_above_hull_meV_per_atom": 63, "magnetic_order": "ferromagnetic", "kind_of_order_is_decided_in_this_method": false}, "notes_on_the_results": {"notes": ["The remaining notes are on the crystal's structure and ground state.", "The magnetic order is undecided, since the lowest states are too close to rank with confidence.", "The gap depends on the order: in r²SCAN+U and on the same k-points, another state, with opposed spins and no net moment, has a gap that is 0.30 eV wider."]}, "run_times": {"this_property": ["Our DFT code, r²SCAN+U single point with Bader charges (12 atoms, 256 k-points, spin-polarised): 25 s on 16 vCPUs (AMD EPYC)."]}}